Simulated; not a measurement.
{"formula": "MgV2O6", "space_group": "Amm2", "property": "dielectric response", "method": {"name": "r²SCAN perturbation theory, at 0 K", "program": "dft", "known_error": "In our tests against measurements, in r²SCAN, electronic permittivities under 5, in transition metals' compounds, were typically 10% off (4 crystals), and static ones under 20 were 4% off (85, mostly measured at room temperature)."}, "notes": ["The indices and the reflectance, at normal incidence, hold well below the gap and above the vibrations, and the polarisability is by Clausius and Mossotti's relation. A single permittivity is a mean over directions, and the single index and the reflectance follow from the mean electronic permittivity. The principal indices are listed lowest first, and the birefringence is their spread.", "Tensors have x along a and y in the plane of a and b, and a Born tensor is that of the atom at its site's listed position, with a row for each direction of the field. An element's sites are numbered in the structure's order.", "The listed frequencies are harmonic, at Γ and transverse, with each degenerate set given once. Stability away from Γ wasn't calculated.", "The static permittivity is for a cell that keeps its shape, so it leaves out any part from a piezoelectric strain.", "The remaining notes are on the crystal's structure and ground state.", "In our tests on thirteen oxides of pentavalent V, the gap in r²SCAN was from 13% narrower than the measured one to 30% wider, and more often wider."], "caution": "The crystal's structure or ground state is in some doubt; see the notes after the results.", "structure": {"cell": {"a": 5.134, "b": 5.42, "c": 9.587}, "sites": [["Mg", "2a", 0, 0, 0], ["V", "2a", 0, 0, 0.3756], ["V", "2b", 0.5, 0, 0.4986], ["O", "2a", 0, 0, 0.205], ["O", "2b", 0.5, 0, 0.6624], ["O", "8f", 0.2426, 0.2228, 0.44]], "relaxed_in": "r²SCAN", "starting_structure": "a calculated one from the Materials Project"}, "values": {"static_permittivity": 12.0, "electronic_permittivity": 3.38, "ionic_permittivity": 8.65, "refractive_index": 1.84, "principal_refractive_indices": [1.646, 1.717, 2.118], "birefringence": 0.472, "reflectance_below_the_gap": 0.087, "electronic_polarisability_Å3_per_formula_unit": 14.1, "static_permittivity_tensor": [[26.8, 0, 0], [0, 4.93, 0], [0, 0, 4.34]], "electronic_permittivity_tensor": [[4.48, 0, 0], [0, 2.71, 0], [0, 0, 2.95]], "born_charges_e": [{"site": "Mg", "mean": 2.4, "tensor": [[1.74, 0, 0], [0, 3.09, 0], [0, 0, 2.37]]}, {"site": "V1", "mean": 4.12, "tensor": [[6.36, 0, 0], [0, 2.59, 0], [0, 0, 3.4]]}, {"site": "V2", "mean": 4.12, "tensor": [[7.41, 0, 0], [0, 2.27, 0], [0, 0, 2.67]]}, {"site": "O1", "mean": -1.56, "tensor": [[-0.62, 0, 0], [0, -0.65, 0], [0, 0, -3.4]]}, {"site": "O2", "mean": -0.94, "tensor": [[-0.57, 0, 0], [0, -0.37, 0], [0, 0, -1.88]]}, {"site": "O3", "mean": -2.03, "tensor": [[-3.58, 0.11, -1.25], [0.16, -1.73, -0.2], [-0.45, -0.18, -0.79]]}], "infrared_active_frequencies_cm-1": [61, 134, 145, 211, 236, 239, 249, 318, 343, 354, 383, 404, 452, 496, 616, 642, 713, 732, 778, 984, 1076], "permittivity_that_each_adds": [0.0, 0.02, 0.18, 0.16, 2.39, 0.06, 0.05, 3.24, 0.1, 1.18, 0.21, 0.29, 0.01, 0.3, 0.02, 0.26, 0.0, 0.02, 0.02, 0.14, 0.02], "other_optical_frequencies_cm-1": [207, 433, 498], "highest_polar_longitudinal_frequency_cm-1": 1106}, "measured": ["Measured on MgV2O6 (C2/m): highest zone-centre phonon 925 cm⁻¹ (powder, Raman).", "Measured on MgV2O6 (monoclinic brannerite-type, C2/m): highest zone-centre phonon 922 cm⁻¹ (powder, 300 K, Raman)."], "ground_state": {"method": "r²SCAN", "program": "dft", "energy_above_hull_meV_per_atom": 81, "magnetic_order": "none"}, "notes_on_the_results": {"notes": ["Of the 8.65 that the ions add to the mean permittivity, 3.24 comes from the vibration at 318 cm⁻¹ (kinetic energy 80% O and 11% V), 2.39 from that at 236 cm⁻¹ (38% Mg, 32% O and 30% V) and 1.18 from that at 354 cm⁻¹ (71% O and 24% V). The lowest vibration that adds 0.1 or more is at 145 cm⁻¹ (91% O), and adds 0.18. The polar vibrations' mean frequency, weighted by what each adds and taken over inverse squares, is 288 cm⁻¹.", "The lowest optical vibration's kinetic energy is 82% O and 17% V, and the highest one's 74% O and 26% V.", "The remaining notes are on the crystal's structure and ground state.", "The crystal lies 81 meV per atom above another structure of this formula, one built by analogy with a form of NiV₂O₆, in space group C2/c.", "Another structure of this formula, a measured one (COD 1522587) in space group C2/m, lies 68 meV per atom below the crystal."]}, "run_times": {"this_property": ["r²SCAN DFPT Γ-point phonons, permittivity and Born charges with their ground state (9 atoms, 120 k-points, further k-points of its own for the field's response): 16 s on 16 vCPUs (AMD EPYC)."]}}